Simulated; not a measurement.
{"formula": "CsAgYBr6", "space_group": "C2", "property": "effective masses", "method": {"name": "r²SCAN+rVV10 without spin–orbit coupling or phonons, as the bare bands' conductivity masses, averaged over each edge's carriers at 300 K", "program": "The DFT code and BoltzTraP2 26.3.1"}, "notes": ["A carrier's mass is the harmonic mean over directions.", "The distance to the next band is the least at one k-point, among the states within 0.1 eV of the edge.", "The masses are averaged over magnetic domains.", "The moments are held in their order, which a real crystal may have lost at 300 K. Another order, even of nearly the same energy, can halve or double a heavy mass.", "The remaining notes are on the crystal's structure and ground state.", "Without a U, the gap in r²SCAN+rVV10 of a compound with moments on an open d shell can be several times too narrow.", "r²SCAN+rVV10 can choose the wrong magnetic order, or give one to a crystal that really has none."], "caution": "Some of these results are doubtful; see the notes after them.", "structure": {"cell": {"a": 7.471, "b": 11.64, "c": 8.037, "beta": 95.36}, "sites": [["Cs", "2a", 0, 0, 0], ["Ag", "2b", 0, 0.3031, 0.5], ["Y", "2b", 0, 0.6541, 0.5], ["Br", "4c", 0.1256, 0.4645, 0.7021], ["Br", "4c", 0.1856, 0.787, 0.7354], ["Br", "4c", 0.1893, 0.1484, 0.6747]], "relaxed_in": "r²SCAN+rVV10", "starting_structure": "a calculated one from the Alexandria database"}, "values": {"electron_mass_mₑ": 15, "electron_masses_by_direction_mₑ": {"along b": 8.2, "at 2° from the normal to the bc plane": 20, "at 2° from c": 28}, "electron_density_of_states_mass_mₑ": 7.4, "effective_density_of_conduction_states_at_300_K_per_cm3": 5e+20, "distance_to_the_next_conduction_band_of_its_spin_eV": 3.69, "hole_mass_mₑ": 21, "hole_masses_by_direction_mₑ": {"along b": 13, "normal to the bc plane": 28, "along c": 30}, "hole_density_of_states_mass_mₑ": 8.9, "effective_density_of_valence_states_at_300_K_per_cm3": 6.7e+20, "distance_to_the_next_valence_band_of_its_spin_eV": 0.3}, "ground_state": {"method": "r²SCAN+rVV10", "program": "dft", "energy_above_hull_meV_per_atom": 81, "magnetic_order": "antiferromagnetic"}, "notes_on_the_results": {"notes": ["The gap of these bands, 0.46 eV, is well under HSE06's, 1.20, so their edges may be other states than the real ones, or have other shapes.", "The magnetic cell is twice as large as the crystal's primitive cell. That folds the bands, so the next band can be the same one, brought from another wavevector."], "on_the_method": {"known_error": "We have no test on magnets or on bands as narrow as its electrons' and holes', whose masses depend strongly on the functional, and whose real carriers often hop as small polarons."}}, "run_times": {"this_property": ["r²SCAN+rVV10 single point with band energies, 4 runs (18 atoms, 72 k-points, spin-polarised): from 59 s (bands at 46 k-points) to 5.7 min (bands at 320 k-points) on 16 vCPUs (Intel Xeon), summing to 12 min.", "BoltzTraP2, band interpolation and Boltzmann transport (18 atoms, 8 bands, 109 irreducible k-points): 3 s on 4 vCPUs (AMD EPYC).", "Together these used 3.1 vCPU-hours."]}}